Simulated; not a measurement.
{"formula": "C4H8N2O2S", "space_group": "P-1", "property": "spin–orbit splittings at the band edges", "method": {"name": "r²SCAN with spin–orbit coupling", "program": "dft", "known_error": "In our tests on 11 semiconductors with no atom heavier than tellurium, r²SCAN's split-off energies were typically 5% under the measured ones (in Carrier and Wei, arXiv:cond-mat/0403409), while its gaps are usually too narrow, and its spin splittings have had only one test against measurement (Sakano et al., arXiv:1205.3005)."}, "notes": ["The bands, and so the gap, were made self-consistent with spin–orbit coupling, with no atom moved.", "The crystal has an inversion, which with time reversal keeps every level twofold, so no band's spins are split.", "Coordinates of k are in the reciprocal axes of the conventional cell.", "The remaining notes are on the crystal's structure and ground state.", "In a crystal of molecules, the gap in r²SCAN+rVV10 was typically 35 to 45% narrower than by G₀W₀ in our tests."], "values": {"r²SCAN_gap_without_the_coupling_eV": 2.7, "r²SCAN_gap_with_the_coupling_eV": 2.7, "valence_top_at": "near k = (0.25, −0.58, 0.33)", "conduction_bottom_at": "zone-boundary point k = (0.5, −0.5, 0)", "valence_spin_splitting_meV": 0, "valence_spin_splitting_coefficient_α_eV_Å": 0, "conduction_spin_splitting_meV": 0, "conduction_spin_splitting_coefficient_α_eV_Å": 0}, "structure": {"cell": {"a": 5.666, "b": 6.828, "c": 8.629, "alpha": 104.63, "beta": 89.87, "gamma": 105.62}, "sites": [["C", "2i", 0.0023, 0.0021, 0.242], ["C", "2i", 0.2615, 0.6082, 0.3803], ["C", "2i", 0.4402, 0.225, 0.9741], ["C", "2i", 0.4812, 0.2535, 0.8201], ["H", "2i", 0.0636, 0.9083, 0.1363], ["H", "2i", 0.0567, 0.8689, 0.783], ["H", "2i", 0.0661, 0.532, 0.3789], ["H", "2i", 0.154, 0.0652, 0.334], ["H", "2i", 0.165, 0.5842, 0.1366], ["H", "2i", 0.2596, 0.1607, 1.0087], ["H", "2i", 0.3116, 0.7554, 0.4755], ["H", "2i", 0.366, 0.5042, 0.4037], ["O", "2i", 0.1572, 0.6438, 0.9314], ["O", "2i", 0.4355, 0.7377, 0.7687], ["N", "2i", 0.3052, 0.6464, 0.2238], ["N", "2i", 0.3798, 0.7164, 0.9049], ["S", "2i", 0.2386, 0.1609, 0.6726]], "relaxed_in": "r²SCAN+rVV10", "starting_structure": "a measured one from the Crystallography Open Database"}, "ground_state": {"method": "r²SCAN+rVV10", "program": "dft", "energy_above_hull_meV_per_atom": 367, "magnetic_order": "none"}, "notes_on_the_results": {"notes": ["Without the coupling, neither edge is a threefold level that lies clear of the other bands, so no split-off energy is given.", "The remaining notes are on the crystal's structure and ground state.", "Its volume ends 5% smaller than in the measured structure from which it began. The calculation leaves out thermal and zero-point expansion."]}, "run_times": {"this_property": ["r²SCAN single point, 2 runs (34 atoms): 6 s (36 k-points) and 11 s (140 k-points) on 16 vCPUs (AMD EPYC).", "r²SCAN single point with band energies, 3 runs (34 atoms, 36 k-points): from 6 s (bands at 37 k-points) to 10 s (bands at 102 k-points) on 16 vCPUs (AMD EPYC), summing to 24 s.", "r²SCAN+SOC single point with band energies (34 atoms, 36 k-points, with a search for the band edges over many further k-points): 16 s on 16 vCPUs (AMD EPYC).", "Together these used 15 vCPU-minutes."]}}